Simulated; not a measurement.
{"formula": "C11H11NO6", "space_group": "P-1", "property": "effective masses", "method": {"name": "r²SCAN+rVV10 without spin–orbit coupling or phonons, as the bare bands' conductivity masses, averaged over each edge's carriers at 300 K", "program": "The DFT code and BoltzTraP2 26.3.1"}, "notes": ["A carrier's mass is the harmonic mean over directions.", "The distance to the next band is the least at one k-point, among the states within 0.1 eV of the edge.", "A density-of-states mass gives the effective density of states at 300 K, and can lie under the conductivity mass where a band isn't parabolic.", "Values are capped at 50 mₑ. A heavier mass is only rough, and the interpolation's noise can make it far too light.", "Coordinates of k are in the reciprocal axes of the conventional cell.", "The remaining notes are on the crystal's structure and ground state.", "In a crystal of molecules, the gap in r²SCAN+rVV10 was typically 35 to 45% narrower than by G₀W₀ in our tests."], "caution": "The crystal's structure or ground state is in some doubt; see the notes after the results.", "values": {"electron_mass_mₑ": 21, "electron_masses_by_direction_mₑ": {"at 2° from a": 8.0, "at 9° from b": "over 50", "at 2° from the normal to the ab plane": "over 50"}, "electron_density_of_states_mass_mₑ": 12, "effective_density_of_conduction_states_at_300_K_per_cm3": 1.1e+21, "conduction_bottom_at": "zone-boundary point k = (0.5, 0, −0.5)", "distance_to_the_next_conduction_band_eV": 0.01, "hole_mass_mₑ": 3.6, "hole_masses_by_direction_mₑ": {"at 2° from [1−1−1]": 1.3, "at 26° from [111]": 27, "at 7° from [01−1]": "over 50"}, "hole_density_of_states_mass_mₑ": 9.0, "effective_density_of_valence_states_at_300_K_per_cm3": 6.7e+20, "valence_top_at": "zone-boundary point k = (0.5, 0, −0.5)", "distance_to_the_next_valence_band_eV": 0.05}, "structure": {"cell": {"a": 7.167, "b": 8.234, "c": 9.398, "alpha": 103.21, "beta": 90.81, "gamma": 100.33}, "sites": [["C", "2i", -0.0059, 0.4868, 0.1967], ["C", "2i", 0.1983, 0.9577, 0.8736], ["C", "2i", 0.1927, 0.8527, 0.3162], ["C", "2i", 0.2183, 0.0135, 0.4068], ["C", "2i", 0.194, 0.5387, 0.2735], ["C", "2i", 0.2227, 0.7153, 0.3716], ["C", "2i", 0.2685, 0.0374, 0.5545], ["C", "2i", 0.2766, 0.7434, 0.5198], ["C", "2i", 0.2983, 0.9032, 0.6156], ["C", "2i", 0.3331, 0.5263, 0.1532], ["C", "2i", 0.3555, 0.9227, 0.7736], ["H", "2i", 0.1133, 0.5179, 0.7227], ["H", "2i", -0.0313, 0.5779, 0.1346], ["H", "2i", -0.0215, 0.3625, 0.1214], ["H", "2i", 0.1444, 0.0497, 0.0694], ["H", "2i", 0.1504, 0.8339, 0.2019], ["H", "2i", 0.1952, 0.1206, 0.3653], ["H", "2i", 0.216, 0.4488, 0.3384], ["H", "2i", 0.3048, 0.6377, 0.5624], ["H", "2i", 0.3961, 0.8052, 0.7881], ["H", "2i", 0.4783, 0.0237, 0.8122], ["H", "2i", 0.4865, 0.6029, 0.94], ["O", "2i", 0.0294, 0.9171, 0.8314], ["O", "2i", 0.2575, 0.0288, 0.0097], ["O", "2i", 0.2836, 0.2335, 0.7761], ["O", "2i", 0.3097, 0.3269, 0.5788], ["O", "2i", 0.3458, 0.6196, 0.0671], ["O", "2i", 0.4283, 0.4035, 0.1459], ["N", "2i", 0.2886, 0.2105, 0.6424]], "relaxed_in": "r²SCAN+rVV10", "starting_structure": "a measured one from the Crystallography Open Database"}, "ground_state": {"method": "r²SCAN+rVV10", "program": "dft", "energy_above_hull_meV_per_atom": 287, "magnetic_order": "none"}, "notes_on_the_results": {"notes": ["Electrons, whose edge lies at the zone-boundary point k = (0.5, 0, −0.5): 7.97 mₑ at 2° from a, 60 at 9° from b and 400 at 2° from the normal to the ab plane, with a harmonic mean of 20.8. Their density-of-states mass, with all bands and valleys, is 12.1 mₑ. At the edge's own wavevector, the next band lies 0.19 eV higher. Among the states within 0.1 eV of the edge, that vertical distance falls to about 0.01 eV.", "Holes, whose edge lies at the zone-boundary point k = (0.5, 0, −0.5): 1.27 mₑ at 2° from [1−1−1], 27.2 at 26° from [111] and 120 at 7° from [01−1], with a harmonic mean of 3.62. Their density-of-states mass, with all bands and valleys, is 8.95 mₑ. At the edge's own wavevector, the next band lies 0.13 eV lower. Among the states within 0.1 eV of the edge, that vertical distance falls to about 0.05 eV.", "The remaining notes are on the crystal's structure and ground state.", "The crystal's relaxation moved far from the starting structure.", "Its volume ends 10% smaller than in the measured structure from which it began. The calculation leaves out thermal and zero-point expansion."], "on_the_method": {"known_error": "We have no test on crystals of molecules or on bands as narrow as its electrons' and holes', whose masses depend strongly on the functional, and whose real carriers often hop as small polarons."}}, "run_times": {"this_property": ["r²SCAN+rVV10 single point with band energies, 6 runs (58 atoms, 24 k-points): from 8 s (bands at 1 k-point) to 39 s (bands at 320 k-points) on 16 vCPUs, summing to 2.6 min.", "BoltzTraP2, band interpolation and Boltzmann transport (58 atoms, 6 bands, 586 irreducible k-points): 7 s on 4 vCPUs (AMD EPYC).", "Together these used 43 vCPU-minutes."]}}